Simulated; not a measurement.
{"formula": "NaLiPbCl4", "space_group": "Imma", "property": "band gap", "method": {"name": "HSE06, without phonons or spin–orbit coupling, but for the values that name the coupling", "program": "dft", "known_error": "In our tests on ten halides of Tl or Pb, HSE06 without spin–orbit coupling missed the measured gap by 0.3 eV on average, either way."}, "notes": ["The change that spin–orbit coupling makes to the gap is from HSE06 made self-consistent with it.", "In our tests on five halides of Tl or Pb, HSE06's gap with the coupling was 0.4 to 1.0 eV narrower than the measured one.", "Coordinates of k are in the reciprocal axes of the conventional cell."], "values": {"band_gap_eV": 4.49, "gap_type": "indirect", "valence_top_at": "zone-boundary point k = (0, 0, 1)", "conduction_bottom_at": "Γ", "least_direct_gap_eV": 4.77, "least_direct_gap_at": "zone-boundary point k = (0, 0, 1)", "band_gap_with_spin_orbit_eV": 4.06, "least_direct_gap_with_spin_orbit_eV": 4.32}, "structure": {"cell": {"a": 7.827, "b": 8.139, "c": 11.246}, "sites": [["Na", "4c", 0.25, 0.25, 0.25], ["Li", "4e", 0, 0.25, 0.6389], ["Pb", "4a", 0, 0, 0], ["Cl", "8h", 0, 0.0055, 0.2543], ["Cl", "8i", 0.238, 0.25, 0.4983]], "relaxed_in": "r²SCAN+rVV10", "starting_structure": "a calculated one from the Alexandria database"}, "ground_state": {"method": "r²SCAN+rVV10", "program": "dft", "energy_above_hull_meV_per_atom": 60, "band_gap_eV": 3.93, "band_gap_with_spin_orbit_eV": 3.48, "magnetic_order": "none"}, "run_times": {"this_property": ["HSE06 single point with band energies (14 atoms, 16 k-points, bands at 4 k-points): 21 s on 16 vCPUs (Intel Xeon).", "HSE06 single point (14 atoms, 16 k-points): 15 s on 16 vCPUs (Intel Xeon).", "HSE06+SOC single point (14 atoms, 16 k-points): 72 s on 16 vCPUs (Intel Xeon).", "Together these used 29 vCPU-minutes."]}}